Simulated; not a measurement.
{"formula": "YCu4Ga8", "space_group": "I4/mmm", "property": "relaxed structure and formation energy", "method": {"name": "r²SCAN", "program": "dft", "known_error": "On alloys and other crystals with few anions or none in our tests, it missed measured formation enthalpies by 0.05 eV per atom and volumes by 1.5% on average. Its competing phases and elements may have used any of our builds. Put on one zero, their energies agreed within 0.13 meV per atom in nine of ten, but about one magnetic run in fifty ended in another state."}, "notes": ["A learned potential took the relaxation's first steps, and DFT finished it. No distortion of lower symmetry was looked for, except any that an order of spins or orbitals brings, so the crystal may be unstable against one.", "The hull is built from a list of measured and predicted phases of these elements, in the same method. Most of those were relaxed by a learned potential and then loosely by DFT, which in a few left the potential's cell as it was.", "In our tests the cohesive energies of 22 transition metals missed by 0.4 eV per atom on average, and a compound carries its elements' errors in proportion.", "The states at the Fermi level are averaged over about 0.1 eV.", "A label such as Ga1 counts that element's sites, in the structure's order.", "The formation energy is relative to hcp Y (ferromagnetic in r²SCAN, unlike the real metal; the moments lower that metal by about 40 meV per Y atom), fcc Cu and α-Ga.", "Our list of phases has no other structure of this formula, so none was compared."], "structure": {"cell": {"a": 8.72, "c": 5.211}, "sites": [["Y", "2a", 0, 0, 0], ["Cu", "8f", 0.25, 0.25, 0.25], ["Ga", "8i", 0.3468, 0, 0], ["Ga", "8j", 0.2823, 0.5, 0]], "relaxed_in": "r²SCAN", "before_relaxation": {"source": "a calculated one from the Alexandria database", "space_group": "I4/mmm", "cell": {"a": 8.851, "c": 5.279}, "sites": [["Y", "2a", 0, 0, 0], ["Cu", "8f", 0.25, 0.25, 0.25], ["Ga", "8i", 0.3466, 0, 0], ["Ga", "8j", 0.2848, 0.5, 0]]}}, "values": {"formation_energy_eV_per_atom": -0.217, "energy_above_hull_meV_per_atom": 57, "cohesive_energy_eV_per_atom": 3.48, "band_gap_eV": 0.0, "states_at_fermi_level_per_eV_per_atom": 0.29, "unenhanced_sommerfeld_coefficient_mJ_per_K2_per_mol_of_atoms": 0.67, "density_g_per_cm3": 7.55, "volume_Å3_per_atom": 15.24, "magnetic_order": "none", "dimensions_of_bonding": 3, "is_polar": false, "nearest_neighbours_Å": {"Cu–Ga": 2.56, "Ga–Ga": 2.67, "Y–Ga": 3.02}, "neighbours": {"Y": "12 Ga (4 at 3.02 and 8 at 3.22 Å) and 8 Cu at 3.35 Å", "Cu": "8 Ga (4 at 2.56 and 4 at 2.68 Å), 2 Cu at 2.61 Å and 2 Y at 3.35 Å [icosahedron]", "Ga1": "9 Ga (5 at 2.67 to 2.84 and 4 at 3.22 Å), 4 Cu at 2.68 Å and 1 Y at 3.02 Å", "Ga2": "4 Cu at 2.56 Å, 6 Ga (2 at 2.68, 2 at 2.80 and 2 at 2.84 Å) and 2 Y at 3.22 Å [distorted icosahedron]"}, "lowest_mixture_of_other_formulas": [{"formula": "CuGa2", "space_group": "Fm-3m", "share_of_atoms": 0.527, "formation_energy_eV_per_atom": -0.099, "structure_is_by_analogy": true}, {"formula": "YCuGa3", "space_group": "I4mm", "share_of_atoms": 0.33, "formation_energy_eV_per_atom": -0.542, "structure_is_by_analogy": true}, {"formula": "YCu6Ga6", "space_group": "Immm", "share_of_atoms": 0.143, "formation_energy_eV_per_atom": -0.304, "structure_is_by_analogy": true}], "energy_above_that_mixture_meV_per_atom": 57}, "notes_on_the_results": {"notes": ["The CuGa₂ in the mixture lies 21 meV per atom below a measured form, which is in space group P4/mmm (COD 1524302).", "The relaxed crystal is itself among the listed phases, one built by analogy with a form of YCu₄Al₈.", "No lower state came from starting with parallel spins."]}, "run_times": {"relaxation_and_ground_state": ["The learned potential PET-MAD, first guess at the structure, which DFT may not use (13 atoms): 14 s on 4 vCPUs (AMD EPYC).", "r²SCAN single point, 5 runs (13 atoms): from 12 s to 42 s (both of those: 160 k-points, spin-polarised, light settings) on 4 vCPUs, summing to 2.3 min.", "r²SCAN relaxation, 2 runs (13 atoms, 5 steps): 12 s (180 k-points) and 17 s (500 k-points) on 16 vCPUs (Intel Xeon).", "r²SCAN single point with band energies (13 atoms, 256 k-points, bands at 140 k-points): 20 s on 16 vCPUs (Intel Xeon).", "Together these used 23 vCPU-minutes."]}}